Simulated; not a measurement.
{"formula": "PtAuZn2", "space_group": "Pmm2", "property": "Bader charges", "method": {"name": "r²SCAN, with Bader's analysis of the density", "program": "our DFT code", "known_error": "In our tests on over 100 crystals, our DFT code's and VASP's mean charges of an element differed by 0.01 e in the median, and by about 0.3 e at most, in perchlorates, where our DFT code's match a calculation with all the electrons."}, "notes": ["A Bader charge is not an oxidation state: in a salt it's usually smaller, and in an alloy it also counts how the atoms share the space.", "Our own script averages the atoms' charges, and gives any maximum of the density on a bond between two like atoms of a non-metal or metalloid to those atoms.", "Electrons between the atoms, as in an electride, count as an atom's unless the density has a maximum there.", "The values leave out spin–orbit coupling."], "caution": "The crystal's structure or ground state is in some doubt; see the notes after the results.", "values": {"mean_charges_e": {"Pt": -0.75, "Au": -0.53, "Zn": 0.64}, "mean_basin_volumes_Å3": {"Pt": 19.3, "Au": 18.7, "Zn": 10.7}}, "structure": {"cell": {"a": 2.848, "b": 4.531, "c": 4.607}, "sites": [["Pt", "1a", 0, 0, 0], ["Au", "1b", 0, 0.5, 0.4266], ["Zn", "1c", 0.5, 0, 0.5063], ["Zn", "1d", 0.5, 0.5, 0.9267]], "relaxed_in": "r²SCAN", "starting_structure": "a calculated one from the Alexandria database"}, "ground_state": {"method": "r²SCAN", "program": "our DFT code", "energy_above_hull_meV_per_atom": 30, "magnetic_order": "none"}, "notes_on_the_results": {"notes": ["The remaining notes are on the crystal's structure and ground state.", "Another structure of this formula, one from Alexandria in space group P4/mmm, lies 14 meV per atom below the crystal."]}, "run_times": {"this_property": ["Our DFT code, r²SCAN single point with Bader charges (4 atoms, 3,564 k-points): 83 s on 4 vCPUs (Intel Xeon)."]}}